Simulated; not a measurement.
{"formula": "TiFe2Pd8", "space_group": "C2/m", "property": "relaxed structure and formation energy", "method": {"name": "r²SCAN", "program": "dft", "known_error": "On magnetic metals in our tests, it missed measured formation enthalpies by 0.08 eV per atom and volumes by 2% on average. Its competing phases and elements may have used any of our builds. Put on one zero, their energies agreed within 0.13 meV per atom in nine of ten, but about one magnetic run in fifty ended in another state."}, "notes": ["A learned potential took the relaxation's first steps, and DFT finished it. No distortion of lower symmetry was looked for, except any that an order of spins or orbitals brings, so the crystal may be unstable against one.", "The hull is built from a list of measured and predicted phases of these elements, in the same method. Most of those were relaxed by a learned potential and then loosely by DFT, which in a few left the potential's cell as it was.", "In our tests the cohesive energies of 22 transition metals missed by 0.4 eV per atom on average, and a compound carries its elements' errors in proportion.", "The states at the Fermi level are averaged over about 0.1 eV.", "A label such as Pd1 counts that element's sites, in the structure's order.", "The formation energy is relative to ω-Ti (lower in r²SCAN than its usual form), ferromagnetic bcc Fe and fcc Pd (ferromagnetic in r²SCAN, unlike the real metal; the moments lower that metal by about 10 meV per Pd atom).", "Our list of phases has no other structure of this formula, so none was compared.", "r²SCAN puts the magnetic metals Cr, Fe and Co too low in energy beside many of their compounds, so one that has been made can seem unstable, most of all where that element is among its competing phases. In our tests, the formation energies of CoSb, Co₂P, Zr₂Co, HfCo₂, FeGe, FeSi and Cr₃Si lay about 0.1 to 0.2 eV per atom above measured ones, but those of Pt's alloys with Cr or Fe (CrPt₃, FePt, FePt₃ and Fe₃Pt) lay about as far below.", "r²SCAN can give a metal moments that are too large, or that the real one lacks, and can choose the wrong order."], "values": {"formation_energy_eV_per_atom": -0.31, "energy_above_hull_meV_per_atom": 36, "cohesive_energy_eV_per_atom": 4.57, "band_gap_eV": 0.0, "states_at_fermi_level_per_eV_per_atom": 0.54, "unenhanced_sommerfeld_coefficient_mJ_per_K2_per_mol_of_atoms": 1.28, "density_g_per_cm3": 10.5, "volume_Å3_per_atom": 14.54, "magnetic_order": "ferromagnetic", "kind_of_order_is_decided_in_this_method": true, "net_moment_μB_per_formula_unit": 7.36, "dimensions_of_bonding": 3, "is_polar": false, "nearest_neighbours_Å": {"Fe–Pd": 2.61, "Ti–Pd": 2.67}, "neighbours": {"Ti": "12 Pd (2 at 2.67, 6 at 2.75 and 4 at 2.79 Å) [cuboctahedron]", "Fe": "10 Pd at 2.61 to 2.75 Å and 2 Fe at 2.95 Å [cuboctahedron]", "Pd1": "3 Fe (2 at 2.62 and 1 at 2.69 Å), 8 Pd at 2.71 to 2.99 Å and 1 Ti at 2.75 Å [cuboctahedron]", "Pd2": "3 Fe (1 at 2.61 and 2 at 2.75 Å), 1 Ti at 2.67 Å and 8 Pd (5 at 2.73, 1 at 2.74 and 2 at 2.75 Å) [cuboctahedron]", "Pd3": "3 Fe (2 at 2.68 and 1 at 2.69 Å), 7 Pd at 2.71 to 2.78 Å and 2 Ti at 2.79 Å [cuboctahedron]", "Pd4": "1 Fe at 2.66 Å, 9 Pd at 2.72 to 2.87 Å and 2 Ti at 2.75 Å [cuboctahedron]"}, "shortest_distances_of_other_pairs_Å": {"Ti–Fe": 3.79, "Ti–Ti": 3.95}, "lowest_mixture_of_other_formulas": [{"formula": "Ti2FePd9", "space_group": "P4/mmm", "share_of_atoms": 0.545, "formation_energy_eV_per_atom": -0.5, "structure_is_from": "Alexandria"}, {"formula": "FePd2", "space_group": "I4/mmm", "share_of_atoms": 0.318, "formation_energy_eV_per_atom": -0.161, "structure_is_from": "Alexandria"}, {"formula": "Fe2Pd7", "space_group": "Fmmm", "share_of_atoms": 0.136, "formation_energy_eV_per_atom": -0.157, "structure_is_by_analogy": true}], "energy_above_that_mixture_meV_per_atom": 36}, "structure": {"cell": {"a": 13.747, "b": 3.946, "c": 6.174, "beta": 107.3}, "sites": [["Ti", "2a", 0, 0, 0], ["Fe", "4i", 0.2779, 0, 0.3511], ["Pd", "4i", 0.1014, 0, 0.4562], ["Pd", "4i", 0.18, 0, 0.9191], ["Pd", "4i", 0.3572, 0, 0.8048], ["Pd", "4i", 0.4569, 0, 0.2683]], "relaxed_in": "r²SCAN", "before_relaxation": {"source": "a calculated one from the Alexandria database", "space_group": "C2/m", "cell": {"a": 13.916, "b": 3.958, "c": 6.182, "beta": 106.5}, "sites": [["Ti", "2a", 0, 0, 0], ["Fe", "4i", 0.2761, 0, 0.3558], ["Pd", "4i", 0.0993, 0, 0.455], ["Pd", "4i", 0.1806, 0, 0.9171], ["Pd", "4i", 0.3586, 0, 0.8068], ["Pd", "4i", 0.456, 0, 0.2679]]}}, "run_times": {"relaxation_and_ground_state": ["The learned potential PET-OMat, first guess at the structure, which DFT may not use (11 atoms): 7 s on 4 vCPUs (Intel Xeon).", "r²SCAN single point (11 atoms, 72 k-points, spin-polarised): 22 s on 4 vCPUs (AMD EPYC).", "r²SCAN single point (11 atoms, 336 k-points, spin-polarised, light settings): 36 s on 16 vCPUs (AMD EPYC).", "r²SCAN relaxation, 3 runs (spin-polarised): from 27 s (11 atoms, 240 k-points, 5 steps) to 3.1 min (44 atoms, 160 k-points, 4 steps) on 16 vCPUs (AMD EPYC), summing to 4.3 min.", "r²SCAN single point (11 atoms, 336 k-points, light settings): 25 s on 4 vCPUs (AMD EPYC).", "r²SCAN single point, 20 runs (spin-polarised): from 14 s (11 atoms, 336 k-points, light settings) to 2.2 min (44 atoms, 160 k-points) on 16 vCPUs (AMD EPYC), summing to 11 min.", "r²SCAN single point with band energies (11 atoms, 640 k-points, bands at 404 k-points, spin-polarised): 40 s on 16 vCPUs (AMD EPYC).", "Together these used 4.5 vCPU-hours."]}}